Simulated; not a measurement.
{"formula": "C10H12N2O3S", "space_group": "P-1", "property": "effective masses", "method": {"name": "r²SCAN+rVV10 without spin–orbit coupling or phonons, as the bare bands' conductivity masses, averaged over each edge's carriers at 300 K", "program": "The DFT code and BoltzTraP2 26.3.1"}, "notes": ["A carrier's mass is the harmonic mean over directions.", "The distance to the next band is the least at one k-point, among the states within 0.1 eV of the edge.", "A density-of-states mass gives the effective density of states at 300 K, and can lie under the conductivity mass where a band isn't parabolic.", "Values are capped at 50 mₑ. A heavier mass is only rough, and the interpolation's noise can make it far too light.", "Coordinates of k are in the reciprocal axes of the conventional cell.", "The remaining notes are on the crystal's structure and ground state.", "In a crystal of molecules, the gap in r²SCAN+rVV10 was typically 35 to 45% narrower than by G₀W₀ in our tests."], "caution": "Some of these results are doubtful; see the notes after them.", "values": {"electron_mass_mₑ": 9.2, "electron_masses_by_direction_mₑ": {"at 5° from a": 3.8, "at 7° from the normal to the ab plane": 23, "at 7° from b": "over 50"}, "electron_density_of_states_mass_mₑ": 7.1, "effective_density_of_conduction_states_at_300_K_per_cm3": 4.8e+20, "conduction_bottom_at": "zone-boundary point k = (0, 0.5, −0.5)", "distance_to_the_next_conduction_band_eV": 0.16, "hole_mass_mₑ": 9.5, "hole_masses_by_direction_mₑ": {"at 5° from b": 3.7, "at 5° from the normal to the bc plane": 28, "at 8° from the normal to the ab plane": "over 50"}, "hole_density_of_states_mass_mₑ": 11, "effective_density_of_valence_states_at_300_K_per_cm3": 8.8e+20, "valence_top_at": "near k = (0.24, −0.07, 0.08)", "distance_to_the_next_valence_band_eV": 0.01}, "structure": {"cell": {"a": 7.26, "b": 8.098, "c": 10.052, "alpha": 111.27, "beta": 97.34, "gamma": 95.85}, "sites": [["C", "2i", 0.0319, 0.236, 0.1898], ["C", "2i", 0.0337, 0.2431, 0.9132], ["C", "2i", 0.1186, 0.7092, 0.0157], ["C", "2i", 0.1159, 0.7117, 0.8763], ["C", "2i", 0.1822, 0.1902, 0.1182], ["C", "2i", 0.1846, 0.1944, 0.9814], ["C", "2i", 0.2137, 0.9148, 0.5393], ["C", "2i", 0.2747, 0.5999, 0.4871], ["C", "2i", 0.3136, 0.7671, 0.4552], ["C", "2i", 0.3486, 0.6639, 0.2038], ["H", "2i", 0.0329, 0.2293, 0.2952], ["H", "2i", 0.0354, 0.2449, 0.8066], ["H", "2i", 0.0624, 0.8678, 0.5189], ["H", "2i", 0.1232, 0.5543, 0.4671], ["H", "2i", 0.2353, 0.6777, 0.8233], ["H", "2i", 0.2682, 0.9551, 0.6548], ["H", "2i", 0.2377, 0.0316, 0.5106], ["H", "2i", 0.3036, 0.1581, 0.9284], ["H", "2i", 0.3306, 0.6314, 0.6011], ["H", "2i", 0.342, 0.4918, 0.422], ["H", "2i", 0.3598, 0.6, -0.0054], ["H", "2i", 0.4644, 0.8125, 0.4731], ["O", "2i", 0.2419, 0.7269, 0.3008], ["O", "2i", 0.3191, 0.1092, 0.2998], ["O", "2i", 0.482, 0.1211, 0.1363], ["N", "2i", 0.2781, 0.6556, 0.0697], ["N", "2i", 0.3378, 0.1367, 0.1889], ["S", "2i", 0.4439, 0.402, 0.7669]], "relaxed_in": "r²SCAN+rVV10", "starting_structure": "a measured one from the Crystallography Open Database"}, "ground_state": {"method": "r²SCAN+rVV10", "program": "dft", "energy_above_hull_meV_per_atom": 301, "magnetic_order": "none"}, "notes_on_the_results": {"notes": ["Holes, whose edge lies at a point near k = (0.24, −0.07, 0.08): 3.74 mₑ at 5° from b, 28.4 at 5° from the normal to the bc plane and 78 at 8° from the normal to the ab plane, with a harmonic mean of 9.52. Their density-of-states mass, with all bands and valleys, is 10.7 mₑ. At the edge's own wavevector, the next band lies 0.14 eV lower. Among the states within 0.1 eV of the edge, that vertical distance falls to about 0.01 eV.", "HSE06 puts the valence top at zone-boundary point k = (0, 0, 0.5), so the holes' masses may differ from these.", "The remaining notes are on the crystal's structure and ground state.", "Its volume ends 5% smaller than in the measured structure from which it began. The calculation leaves out thermal and zero-point expansion."], "on_the_method": {"known_error": "We have no test on crystals of molecules or on bands as narrow as its electrons' and holes', whose masses depend strongly on the functional, and whose real carriers often hop as small polarons."}}, "run_times": {"this_property": ["r²SCAN+rVV10 single point with band energies, 5 runs (56 atoms, 24 k-points): from 9 s (bands at 1 k-point) to 48 s (bands at 305 k-points) on 16 vCPUs, summing to 2.5 min.", "BoltzTraP2, band interpolation and Boltzmann transport (56 atoms, 6 bands, 323 irreducible k-points): 3 s on 4 vCPUs (Intel Xeon).", "Together these used 40 vCPU-minutes."]}}